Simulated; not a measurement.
{"series": "Ions by the loss of Cl from BClX, in the gas", "what_changes": "the ligand X", "about": "These values are gathered from the members' own records, and the series may have further members that aren't given here. A pair of members is compared in the methods that have both. The methods disagree on it if two put it in opposite orders, each by more than any stated margin, and it's otherwise too close to tell if one is within that margin. Signs are counted likewise. A percentage is null where the mean size is within the margin. Agreement between methods doesn't show that they're right.", "quantities": [{"quantity": "the threshold at 0 K of dissociative attachment, with the electron on what is lost, in eV", "methods_and_checks": ["A threshold is the least energy that an electron has to bring for the parts at rest, with no barrier or resonance calculated, and a negative one means that the step gives out energy. Single points in PySCF, in a triple-zeta basis with diffuse functions (quadruple zeta for CCSD(T)), on ωB97X-D3(BJ) structures, with a shared spin–orbit shift and, unless the value is vertical, zero-point energy. A member may never have been made. Each ion has the lowest form that any start reached. Other isomers weren't searched for, and may lie lower. Thresholds of attachment aren't checked against measurements."], "members": [{"member": "e⁻ + BHCl → BH + Cl⁻ (X = H)", "ωB97M-V": 0.81, "PBE0-D3(BJ)": 1.26, "r²SCAN-D4": 1.4, "B2GP-PLYP-D3(BJ)": 0.99, "CCSD(T)": 0.76}, {"member": "e⁻ + BMeCl → BMe + Cl⁻ (X = Me)", "ωB97M-V": 0.4, "PBE0-D3(BJ)": 0.85, "r²SCAN-D4": 0.95, "B2GP-PLYP-D3(BJ)": 0.61, "CCSD(T)": 0.4}, {"member": "e⁻ + BEtCl → BEt + Cl⁻ (X = Et)", "ωB97M-V": 0.46, "PBE0-D3(BJ)": 0.9, "r²SCAN-D4": 1.0, "B2GP-PLYP-D3(BJ)": 0.67, "CCSD(T)": 0.47}, {"member": "e⁻ + BFCl → BF + Cl⁻ (X = F)", "ωB97M-V": -0.83, "PBE0-D3(BJ)": -0.36, "r²SCAN-D4": -0.27, "B2GP-PLYP-D3(BJ)": -0.62, "CCSD(T)": -0.82}, {"member": "e⁻ + BCl2 → BCl + Cl⁻ (X = Cl)", "ωB97M-V": -0.21, "PBE0-D3(BJ)": 0.25, "r²SCAN-D4": 0.33, "B2GP-PLYP-D3(BJ)": 0.01, "CCSD(T)": -0.23}, {"member": "e⁻ + BClBr → BBr + Cl⁻ (X = Br)", "ωB97M-V": -0.1, "PBE0-D3(BJ)": 0.33, "r²SCAN-D4": 0.4, "B2GP-PLYP-D3(BJ)": 0.11, "CCSD(T)": -0.13}, {"member": "e⁻ + BClI → BI + Cl⁻ (X = I)", "ωB97M-V": 0.09, "PBE0-D3(BJ)": 0.48, "r²SCAN-D4": 0.53, "B2GP-PLYP-D3(BJ)": 0.28, "CCSD(T)": 0.03}, {"member": "e⁻ + BCl(NH2) → B(NH2) + Cl⁻ (X = NH2, amido)", "ωB97M-V": 0.04, "PBE0-D3(BJ)": 0.5, "r²SCAN-D4": 0.58, "B2GP-PLYP-D3(BJ)": 0.26, "CCSD(T)": 0.08}, {"member": "e⁻ + BCl(NMe2) → B(NMe2) + Cl⁻ (X = NMe2, dimethylamido)", "ωB97M-V": 0.06, "PBE0-D3(BJ)": 0.51, "r²SCAN-D4": 0.57, "B2GP-PLYP-D3(BJ)": 0.28, "CCSD(T)": 0.12}, {"member": "e⁻ + BCl(NEtMe) → B(NEtMe) + Cl⁻ (X = NEtMe, ethylmethylamido)", "ωB97M-V": 0.06, "PBE0-D3(BJ)": 0.51, "r²SCAN-D4": 0.57, "B2GP-PLYP-D3(BJ)": 0.28, "CCSD(T)": 0.12}, {"member": "e⁻ + BCl(NEt2) → B(NEt2) + Cl⁻ (X = NEt2, diethylamido)", "ωB97M-V": 0.06, "PBE0-D3(BJ)": 0.51, "r²SCAN-D4": 0.57, "B2GP-PLYP-D3(BJ)": 0.28, "CCSD(T)": 0.13}, {"member": "e⁻ + BCl(OH) → B(OH) + Cl⁻ (X = OH, hydroxo)", "ωB97M-V": -0.57, "PBE0-D3(BJ)": -0.11, "r²SCAN-D4": -0.03, "B2GP-PLYP-D3(BJ)": -0.35, "CCSD(T)": -0.52}, {"member": "e⁻ + BCl(OMe) → B(OMe) + Cl⁻ (X = OMe, methoxo)", "ωB97M-V": -0.56, "PBE0-D3(BJ)": -0.11, "r²SCAN-D4": -0.04, "B2GP-PLYP-D3(BJ)": -0.35, "CCSD(T)": -0.5}, {"member": "e⁻ + BCl(OEt) → B(OEt) + Cl⁻ (X = OEt, ethoxo)", "ωB97M-V": -0.54, "PBE0-D3(BJ)": -0.1, "r²SCAN-D4": -0.03, "B2GP-PLYP-D3(BJ)": -0.33, "CCSD(T)": -0.48}, {"member": "e⁻ + BCl(OiPr) → B(OiPr) + Cl⁻ (X = OiPr, isopropoxo)", "ωB97M-V": -0.55, "PBE0-D3(BJ)": -0.1, "r²SCAN-D4": -0.03, "B2GP-PLYP-D3(BJ)": -0.34, "CCSD(T)": -0.48}, {"member": "e⁻ + BCl(OtBu) → B(OtBu) + Cl⁻ (X = OtBu, tert-butoxo)", "ωB97M-V": -0.58, "PBE0-D3(BJ)": -0.14, "r²SCAN-D4": -0.07, "B2GP-PLYP-D3(BJ)": -0.38, "CCSD(T)": -0.52}], "agreement": {"margin": 0.05, "all methods": {"on_each_member's_sign": {"agree": 8, "disagree": 2, "too_close_to_tell": 6}, "on_each_pair's_order": {"agree": 99, "disagree": 0, "too_close_to_tell": 21}}, "PBE0-D3(BJ) against ωB97M-V": {"on_each_member's_sign": {"agree": 13, "disagree": 2, "too_close_to_tell": 1}, "on_each_pair's_order": {"agree": 99, "disagree": 0, "too_close_to_tell": 21}, "mean_difference": 0.446, "mean_absolute_difference_as_percent_of_the_mean_size": 120.6, "mean_absolute_difference_in_changes_between_members_as_percent_of_their_mean_size": 3.3}, "r²SCAN-D4 against ωB97M-V": {"on_each_member's_sign": {"agree": 9, "disagree": 2, "too_close_to_tell": 5}, "on_each_pair's_order": {"agree": 99, "disagree": 0, "too_close_to_tell": 21}, "mean_difference": 0.524, "mean_absolute_difference_as_percent_of_the_mean_size": 141.7, "mean_absolute_difference_in_changes_between_members_as_percent_of_their_mean_size": 6.7}, "B2GP-PLYP-D3(BJ) against ωB97M-V": {"on_each_member's_sign": {"agree": 13, "disagree": 1, "too_close_to_tell": 2}, "on_each_pair's_order": {"agree": 100, "disagree": 0, "too_close_to_tell": 20}, "mean_difference": 0.21, "mean_absolute_difference_as_percent_of_the_mean_size": 56.8, "mean_absolute_difference_in_changes_between_members_as_percent_of_their_mean_size": 2.3}, "CCSD(T) against ωB97M-V": {"on_each_member's_sign": {"agree": 14, "disagree": 0, "too_close_to_tell": 2}, "on_each_pair's_order": {"agree": 100, "disagree": 0, "too_close_to_tell": 20}, "mean_difference": 0.0244, "mean_absolute_difference_as_percent_of_the_mean_size": 12.0, "mean_absolute_difference_in_changes_between_members_as_percent_of_their_mean_size": 9.6}}}, {"quantity": "the threshold at 0 K of dissociative ionisation, in eV", "methods_and_checks": ["A threshold is the least energy that an electron has to bring for the parts at rest, with no barrier or resonance calculated, and a negative one means that the step gives out energy. Single points in PySCF, in a triple-zeta basis with diffuse functions (quadruple zeta for CCSD(T)), on ωB97X-D3(BJ) structures, with a shared spin–orbit shift and, unless the value is vertical, zero-point energy. A member may never have been made. Each ion has the lowest form that any start reached. Other isomers weren't searched for, and may lie lower. The check that follows covers only the members that are marked as within it. On 16 measured thresholds of dissociative ionisation (of halomethanes, three hydrides and three carbonyls), ωB97M-V is off by a mean of 0.25 eV (2.1%), which passes the limit of 3% that was set beforehand, as do its trends."], "members": [{"member": "e⁻ + BHCl → BH⁺ + Cl + 2 e⁻ (X = H)", "ωB97M-V": 14.14, "PBE0-D3(BJ)": 14.3, "r²SCAN-D4": 14.33, "B2GP-PLYP-D3(BJ)": 14.01, "CCSD(T)": 14.06}, {"member": "e⁻ + BMeCl → BMe⁺ + Cl + 2 e⁻ (X = Me)", "ωB97M-V": 12.78, "PBE0-D3(BJ)": 12.9, "r²SCAN-D4": 12.87, "B2GP-PLYP-D3(BJ)": 12.73, "CCSD(T)": 12.79}, {"member": "e⁻ + BEtCl → BEt⁺ (rearranged) + Cl + 2 e⁻ (X = Et)", "note": "BEt⁺ has 1 new B–C contact at a bonding distance (1.81 Å). So this value isn't comparable with an intact ion's."}, {"member": "e⁻ + BFCl → BF⁺ + Cl + 2 e⁻ (X = F)", "ωB97M-V": 13.84, "PBE0-D3(BJ)": 14.0, "r²SCAN-D4": 13.99, "B2GP-PLYP-D3(BJ)": 13.77, "CCSD(T)": 13.81}, {"member": "e⁻ + BCl2 → BCl⁺ + Cl + 2 e⁻ (X = Cl)", "ωB97M-V": 13.32, "PBE0-D3(BJ)": 13.48, "r²SCAN-D4": 13.45, "B2GP-PLYP-D3(BJ)": 13.26, "CCSD(T)": 13.28}, {"member": "e⁻ + BClBr → BBr⁺ + Cl + 2 e⁻ (X = Br)", "ωB97M-V": 13.18, "PBE0-D3(BJ)": 13.31, "r²SCAN-D4": 13.28, "B2GP-PLYP-D3(BJ)": 13.1, "CCSD(T)": 13.11}, {"member": "e⁻ + BClI → BI⁺ + Cl + 2 e⁻ (X = I)", "ωB97M-V": 12.95, "PBE0-D3(BJ)": 13.05, "r²SCAN-D4": 13.01, "B2GP-PLYP-D3(BJ)": 12.83, "CCSD(T)": 12.81}, {"member": "e⁻ + BCl(NH2) → B(NH2)⁺ + Cl + 2 e⁻ (X = NH2, amido)", "ωB97M-V": 12.66, "PBE0-D3(BJ)": 12.8, "r²SCAN-D4": 12.78, "B2GP-PLYP-D3(BJ)": 12.61, "CCSD(T)": 12.67}, {"member": "e⁻ + BCl(NMe2) → B(NMe2)⁺ + Cl + 2 e⁻ (X = NMe2, dimethylamido)", "ωB97M-V": 12.07, "PBE0-D3(BJ)": 12.19, "r²SCAN-D4": 12.16, "B2GP-PLYP-D3(BJ)": 11.99, "CCSD(T)": 12.06}, {"member": "e⁻ + BCl(NEtMe) → B(NEtMe)⁺ + Cl + 2 e⁻ (X = NEtMe, ethylmethylamido)", "ωB97M-V": 11.76, "PBE0-D3(BJ)": 11.75, "r²SCAN-D4": 11.77, "B2GP-PLYP-D3(BJ)": 11.75, "CCSD(T)": 11.79}, {"member": "e⁻ + BCl(NEt2) → B(NEt2)⁺ + Cl + 2 e⁻ (X = NEt2, diethylamido)", "ωB97M-V": 11.67, "PBE0-D3(BJ)": 11.66, "r²SCAN-D4": 11.67, "B2GP-PLYP-D3(BJ)": 11.66, "CCSD(T)": 11.71}, {"member": "e⁻ + BCl(OH) → B(OH)⁺ + Cl + 2 e⁻ (X = OH, hydroxo)", "ωB97M-V": 12.75, "PBE0-D3(BJ)": 12.89, "r²SCAN-D4": 12.89, "B2GP-PLYP-D3(BJ)": 12.68, "CCSD(T)": 12.76}, {"member": "e⁻ + BCl(OMe) → B(OMe)⁺ + Cl + 2 e⁻ (X = OMe, methoxo)", "ωB97M-V": 12.08, "PBE0-D3(BJ)": 12.23, "r²SCAN-D4": 12.22, "B2GP-PLYP-D3(BJ)": 11.98, "CCSD(T)": 12.07}, {"member": "e⁻ + BCl(OEt) → B(OEt)⁺ + Cl + 2 e⁻ (X = OEt, ethoxo)", "ωB97M-V": 11.88, "PBE0-D3(BJ)": 12.02, "r²SCAN-D4": 11.99, "B2GP-PLYP-D3(BJ)": 11.78, "CCSD(T)": 11.87}, {"member": "e⁻ + BCl(OiPr) → B(OiPr)⁺ + Cl + 2 e⁻ (X = OiPr, isopropoxo)", "ωB97M-V": 11.68, "PBE0-D3(BJ)": 11.82, "r²SCAN-D4": 11.78, "B2GP-PLYP-D3(BJ)": 11.58, "CCSD(T)": 11.69}, {"member": "e⁻ + BCl(OtBu) → B(OtBu)⁺ (as loosely held pieces) + Cl + 2 e⁻ (X = OtBu, tert-butoxo)", "note": "B(OtBu)⁺ has 1 stretched or broken C–O bond (2.33 Å). Without the long bond, its pieces are BO (Hirshfeld charge +0.15) and C4H9 (Hirshfeld charge +0.85). So this value isn't comparable with an intact ion's.", "ωB97M-V": 11.25, "PBE0-D3(BJ)": 11.42, "r²SCAN-D4": 11.3, "B2GP-PLYP-D3(BJ)": 11.16, "CCSD(T)": 11.31}]}, {"quantity": "the threshold at 0 K of dissociative attachment, with the electron on what remains, in eV", "methods_and_checks": ["A threshold is the least energy that an electron has to bring for the parts at rest, with no barrier or resonance calculated, and a negative one means that the step gives out energy. Single points in PySCF, in a triple-zeta basis with diffuse functions (quadruple zeta for CCSD(T)), on ωB97X-D3(BJ) structures, with a shared spin–orbit shift and, unless the value is vertical, zero-point energy. A member may never have been made. Each ion has the lowest form that any start reached. Other isomers weren't searched for, and may lie lower. Thresholds of attachment aren't checked against measurements."], "members": [{"member": "e⁻ + BHCl → BH⁻ + Cl (X = H)", "ωB97M-V": 4.26, "PBE0-D3(BJ)": 4.39, "r²SCAN-D4": 4.45, "B2GP-PLYP-D3(BJ)": 4.35, "CCSD(T)": 4.18}, {"member": "e⁻ + BCl2 → BCl⁻ + Cl (X = Cl)", "ωB97M-V": 3.51, "PBE0-D3(BJ)": 3.65, "r²SCAN-D4": 3.7, "B2GP-PLYP-D3(BJ)": 3.59, "CCSD(T)": 3.42}, {"member": "e⁻ + BClBr → BBr⁻ + Cl (X = Br)", "ωB97M-V": 3.35, "PBE0-D3(BJ)": 3.48, "r²SCAN-D4": 3.53, "B2GP-PLYP-D3(BJ)": 3.41, "CCSD(T)": 3.23}, {"member": "e⁻ + BClI → BI⁻ + Cl (X = I)", "ωB97M-V": 3.13, "PBE0-D3(BJ)": 3.26, "r²SCAN-D4": 3.31, "B2GP-PLYP-D3(BJ)": 3.2, "CCSD(T)": 3.0}, {"member": "e⁻ + BCl(OEt) → B(OEt)⁻ (as loosely held pieces) + Cl (X = OEt, ethoxo)", "note": "B(OEt)⁻ has 1 stretched or broken C–O bond (3.29 Å). Without the long bond, its pieces are BO (Hirshfeld charge -0.92) and C2H5 (Hirshfeld charge -0.08). So this value isn't comparable with an intact ion's.", "ωB97M-V": 2.25, "PBE0-D3(BJ)": 2.58, "r²SCAN-D4": 2.49, "B2GP-PLYP-D3(BJ)": 2.29, "CCSD(T)": 2.21}], "agreement": {"margin": 0.05, "all methods": {"on_each_member's_sign": {"agree": 5, "disagree": 0}, "on_each_pair's_order": {"agree": 10, "disagree": 0}}, "PBE0-D3(BJ) against ωB97M-V": {"on_each_member's_sign": {"agree": 5, "disagree": 0}, "on_each_pair's_order": {"agree": 10, "disagree": 0}, "mean_difference": 0.172, "mean_absolute_difference_as_percent_of_the_mean_size": 5.2, "mean_absolute_difference_in_changes_between_members_as_percent_of_their_mean_size": 9.3}, "r²SCAN-D4 against ωB97M-V": {"on_each_member's_sign": {"agree": 5, "disagree": 0}, "on_each_pair's_order": {"agree": 10, "disagree": 0}, "mean_difference": 0.196, "mean_absolute_difference_as_percent_of_the_mean_size": 5.9, "mean_absolute_difference_in_changes_between_members_as_percent_of_their_mean_size": 3.0}, "B2GP-PLYP-D3(BJ) against ωB97M-V": {"on_each_member's_sign": {"agree": 5, "disagree": 0}, "on_each_pair's_order": {"agree": 10, "disagree": 0}, "mean_difference": 0.068, "mean_absolute_difference_as_percent_of_the_mean_size": 2.1, "mean_absolute_difference_in_changes_between_members_as_percent_of_their_mean_size": 2.7}, "CCSD(T) against ωB97M-V": {"on_each_member's_sign": {"agree": 5, "disagree": 0}, "on_each_pair's_order": {"agree": 10, "disagree": 0}, "mean_difference": -0.092, "mean_absolute_difference_as_percent_of_the_mean_size": 2.8, "mean_absolute_difference_in_changes_between_members_as_percent_of_their_mean_size": 5.0}}}]}